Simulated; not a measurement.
{"formula": "RaAsS3", "space_group": "P2_1/c", "property": "electric field gradients and quadrupole couplings", "method": {"name": "r²SCAN+rVV10", "program": "dft", "known_error": "In our tests on 74 crystals, 83 quadrupole couplings of various elements lay typically 10% from the measured ones, and within 25% four times in five, though small ones can be far off."}, "notes": ["The gradients are for atoms at rest. Vzz is the tensor's principal value of largest size. A coupling is the size of eQVzz/h, for the isotope's tabulated quadrupole moment Q (Stone, IAEA, INDC(NDS)-0833, 2021). A site's number counts its element's sites in the structure's order.", "We haven't compared a gradient at Ra with measurement, so the known error doesn't cover it.", "The values leave out spin–orbit coupling.", "The remaining notes are on the crystal's structure and ground state.", "Nearly all the compounds of Ra from which the hull is built are copies of like elements' compounds, so a missing competing phase is likelier than usual.", "The gap in r²SCAN+rVV10 is typically 20 to 30% too narrow, by our tests."], "caution": "Some of these results are doubtful; see the notes after them.", "structure": {"cell": {"a": 6.964, "b": 7.913, "c": 12.293, "beta": 123.12}, "sites": [["Ra", "4e", 0.2076, 0.098, 0.2493], ["As", "4e", 0.1173, 0.62, 0.065], ["S", "4e", 0.1325, 0.1975, 0.9588], ["S", "4e", 0.2921, 0.794, 0.4752], ["S", "4e", 0.3277, 0.525, 0.2597]], "relaxed_in": "r²SCAN+rVV10", "starting_structure": "a guess, made by putting other elements into another crystal's structure, with its cell estimated from like compounds, by learned potentials and a fit to DFT's volumes"}, "values": {"sites": {"Ra": {"Vzz_1e21_V_per_m2": -11.1, "asymmetry": 0.82}, "As": {"Vzz_1e21_V_per_m2": 0.95, "asymmetry": 0.06, "Vzz_axis": "at 64° to its shortest bond (to S)", "isotope": "75As", "quadrupole_coupling_size_MHz": 7.16, "highest_NQR_line_MHz": 3.58}, "S1": {"Vzz_1e21_V_per_m2": 20.9, "asymmetry": 0.06, "isotope": "33S", "quadrupole_coupling_size_MHz": 35.0, "highest_NQR_line_MHz": 17.5}, "S2": {"Vzz_1e21_V_per_m2": 21.3, "asymmetry": 0.12, "isotope": "33S", "quadrupole_coupling_size_MHz": 35.8, "highest_NQR_line_MHz": 17.9}, "S3": {"Vzz_1e21_V_per_m2": 21.0, "asymmetry": 0.09, "isotope": "33S", "quadrupole_coupling_size_MHz": 35.2, "highest_NQR_line_MHz": 17.6}}}, "ground_state": {"method": "r²SCAN+rVV10", "program": "dft", "energy_above_hull_meV_per_atom": 1, "magnetic_order": "none"}, "notes_on_the_results": {"notes": ["Among the atoms of As, Vzz lies along 2 different directions.", "By Löwdin's projections, As's p orbital along the axis of Vzz holds 0.92 electrons, and the two across it 0.97 each on average. These counts move charge from anions to cations, so they compare only between sites with like neighbours, and to about 0.03 electron. In our tests an imbalance of under 0.2 electron followed the gradient poorly.", "Where the asymmetry is near 1, Vzz's sign and axis say little.", "The remaining notes are on the crystal's structure and ground state.", "The crystal's relaxation moved far from the starting structure."]}, "run_times": {"this_property": ["r²SCAN+rVV10 single point with electric field gradients (20 atoms, 72 k-points): 10 s on 16 vCPUs (AMD EPYC).", "r²SCAN+rVV10 single point (20 atoms, 72 k-points): 38 s on 16 vCPUs (Intel Xeon).", "Together these used 13 vCPU-minutes."]}}